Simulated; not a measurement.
{"formula": "HfTi5Sn3", "space_group": "P6_3/mcm", "property": "Bader charges", "method": {"name": "r²SCAN, with Bader's analysis of the density", "program": "our DFT code", "known_error": "In our tests on over 100 crystals, our DFT code's and VASP's mean charges of an element differed by 0.01 e in the median, and by about 0.3 e at most, in perchlorates, where our DFT code's match a calculation with all the electrons."}, "notes": ["Sites are numbered by element in the order of the structure's list, and are given only where an element's atoms differ by 0.05 e or more.", "A Bader charge is not an oxidation state: in a salt it's usually smaller, and in an alloy it also counts how the atoms share the space.", "Our own script averages the atoms' charges, and gives any maximum of the density on a bond between two like atoms of a non-metal or metalloid to those atoms.", "Electrons between the atoms, as in an electride, count as an atom's unless the density has a maximum there.", "The values leave out spin–orbit coupling.", "The remaining notes are on the crystal's structure and ground state.", "r²SCAN can give a metal moments that are too large, or that the real one lacks, and can choose the wrong order."], "caution": "The crystal's structure or ground state is in some doubt; see the notes after the results.", "structure": {"cell": {"a": 8.276, "c": 5.695}, "sites": [["Hf", "2b", 0, 0, 0], ["Ti", "4d", "1/3", "2/3", 0], ["Ti", "6g", 0.3337, 0, 0.25], ["Sn", "6g", 0.663, 0, 0.25]], "relaxed_in": "r²SCAN", "starting_structure": "a calculated one from the Alexandria database"}, "values": {"mean_charges_e": {"Hf": 0.62, "Ti": 0.81, "Sn": -1.55}, "charges_of_unlike_sites_e": {"Ti1": 0.77, "Ti2": 0.83}, "mean_basin_volumes_Å3": {"Hf": 17.8, "Ti": 13.6, "Sn": 27.7}}, "ground_state": {"method": "r²SCAN", "program": "our DFT code", "energy_above_hull_meV_per_atom": 30, "magnetic_order": "antiferromagnetic"}, "notes_on_the_results": {"notes": ["The remaining notes are on the crystal's structure and ground state.", "In its magnetic order, a distortion shifts atoms by up to 0.02 Å, which is averaged out in the structure that is given."]}, "run_times": {"this_property": ["Our DFT code, r²SCAN single point with Bader charges (36 atoms, 180 k-points, spin-polarised): 6.9 min on 16 vCPUs (Intel Xeon)."]}}